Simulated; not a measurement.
{"formula": "RhSbO4", "space_group": "Imma", "property": "electric field gradients and quadrupole couplings", "method": {"name": "r²SCAN", "program": "dft", "known_error": "In our tests on 74 crystals, 83 quadrupole couplings of various elements lay typically 10% from the measured ones, and within 25% four times in five, though small ones can be far off."}, "notes": ["The gradients are for atoms at rest. Vzz is the tensor's principal value of largest size. A coupling is the size of eQVzz/h, for the isotope's tabulated quadrupole moment Q (Stone, IAEA, INDC(NDS)-0833, 2021). A site's number counts its element's sites in the structure's order.", "Spin–orbit coupling is left out, which can move the gradients at and beside Sb. In our tests it moved some heavy elements' by next to nothing, and Bi's in Bi₂Se₃ by over half.", "The remaining notes are on the crystal's structure and ground state.", "In our tests on compounds of Rh, Ir, Pd, Pt or Au with oxygen or a halogen, the gap in r²SCAN was typically 30 to 50% narrower than HSE06's, which may itself be too wide."], "caution": "The crystal's structure or ground state is in some doubt; see the notes after the results.", "values": {"sites": {"Rh": {"Vzz_1e21_V_per_m2": 3.41, "asymmetry": 0.07}, "Sb": {"Vzz_1e21_V_per_m2": -16.8, "asymmetry": 0.61, "Vzz_axis": "at 26° to its shortest bond (to O)", "isotope": "121Sb", "quadrupole_coupling_size_MHz": 221, "highest_NQR_line_MHz": 62.2}, "O1": {"Vzz_1e21_V_per_m2": -7.22, "asymmetry": 0.59, "isotope": "17O", "quadrupole_coupling_size_MHz": 4.47, "highest_NQR_line_MHz": 1.26}, "O2": {"Vzz_1e21_V_per_m2": -7.65, "asymmetry": 0.37, "isotope": "17O", "quadrupole_coupling_size_MHz": 4.73, "highest_NQR_line_MHz": 1.38}}}, "structure": {"cell": {"a": 6.128, "b": 6.23, "c": 8.591}, "sites": [["Rh", "4c", 0.25, 0.25, 0.25], ["Sb", "4a", 0, 0, 0], ["O", "8h", 0, 0.0348, 0.23], ["O", "8i", 0.2193, 0.25, 0.0111]], "relaxed_in": "r²SCAN", "starting_structure": "a calculated one from the Alexandria database"}, "ground_state": {"method": "r²SCAN", "program": "dft", "energy_above_hull_meV_per_atom": 146, "magnetic_order": "none"}, "notes_on_the_results": {"notes": ["By Löwdin's projections, Sb's p orbital along the axis of Vzz holds 0.62 electrons, and the two across it 0.55 each on average. These counts move charge from anions to cations, so they compare only between sites with like neighbours, and to about 0.03 electron. In our tests an imbalance of under 0.2 electron followed the gradient poorly.", "The remaining notes are on the crystal's structure and ground state.", "The crystal lies 146 meV per atom above another structure of this formula, one from the Materials Project in space group I4_1md."]}, "run_times": {"this_property": ["r²SCAN single point with electric field gradients (12 atoms, 6×6×6 k-mesh): 17 s on 4 vCPUs (Intel Xeon).", "r²SCAN single point (12 atoms, 6×6×6 k-mesh): 24 s on 4 vCPUs (Intel Xeon).", "Together these used 2.7 vCPU-minutes."]}}